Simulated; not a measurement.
{"formula": "Pd12Ag3Au", "space_group": "P4/mmm", "property": "magnetic ground state among collinear orders", "method": {"name": "r²SCAN", "program": "dft", "known_error": "On metals with no moment on V to Ni or in an f shell in our tests, it told rightly whether a magnet has a net moment or is an antiferromagnet in 4 of 7, gave moments to 7 of 18 that have no magnetic order, and made weak magnets' moments several times too large. Its competing phases and elements may have used any of our builds. Put on one zero, their energies agreed within 0.13 meV per atom in nine of ten, but about one magnetic run in fifty ended in another state."}, "notes": ["The moments are spins alone, and a site's is that within a sphere whose radius is about 0.4 of its atom's shortest bond.", "A label such as Pd1 counts that element's sites, in the structure's order.", "The values leave out spin–orbit coupling.", "This is the lowest state found from 11 collinear starts.", "r²SCAN can give a metal moments that are too large, or that the real one lacks, and can choose the wrong order."], "values": {"magnetic_order": "ferromagnetic", "kind_of_order_is_decided_in_this_method": true, "net_moment_μB_per_formula_unit": 2.5, "magnetisation_T": 0.12, "site_moments_μB": {"Pd1": 0.21, "Pd2": 0.2, "Pd3": 0.22, "Pd4": 0.22, "Pd5": 0.21}, "spin_polarisation_at_fermi_level_percent": -23}, "structure": {"cell": {"a": 3.956, "c": 15.824}, "sites": [["Pd", "1a", 0, 0, 0], ["Pd", "1b", 0, 0, 0.5], ["Pd", "2g", 0, 0, 0.2495], ["Pd", "4i", 0, 0.5, 0.1248], ["Pd", "4i", 0, 0.5, 0.3744], ["Ag", "1c", 0.5, 0.5, 0], ["Ag", "2h", 0.5, 0.5, 0.2495], ["Au", "1d", 0.5, 0.5, 0.5]], "relaxed_in": "r²SCAN", "starting_structure": "a calculated one from the Alexandria database"}, "ground_state": {"method": "r²SCAN", "program": "dft", "energy_above_hull_meV_per_atom": 10}, "notes_on_the_results": {"notes": ["The polarisation is averaged over about 0.1 eV, and is negative since it favours the minority spin.", "Its states at the Fermi level have no value with spin–orbit coupling, since the ground state and the further runs with it and without it don't all have the same net moment, which may or may not be the coupling's doing."]}}